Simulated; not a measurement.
{"formula": "Fr2NaCuF6", "space_group": "Fm-3m", "property": "relaxed structure and formation energy", "method": {"name": "r²SCAN", "program": "dft", "known_error": "On oxides and halides in our tests, it missed measured formation enthalpies by 0.07 eV per atom and volumes by 1% on average."}, "notes": ["A learned potential took the relaxation's first steps, and DFT finished it. No distortion of lower symmetry was looked for, except any that an order of spins or orbitals brings, so the crystal may be unstable against one.", "The values with spin–orbit coupling rest on a further run, with no atom moved and the spins started along c. All the others leave it out.", "The hull is built from a list of measured and predicted phases of these elements, in the same method. Most of those were relaxed by a learned potential and then loosely by DFT, which in a few left the potential's cell as it was.", "The formation energy is relative to bcc Fr (a calculated form, as the solid has never been made), bcc Na, fcc Cu and F₂ molecules.", "Our list of phases has no other structure of this formula, so none was compared.", "Nearly all the compounds of Fr from which the hull is built are copies of like elements' compounds, so a missing competing phase is likelier than usual.", "Francium has no stable isotope, so this crystal is radioactive.", "Its gap is called direct or indirect in the zone of the magnetic cell, which is twice as large as the crystal's primitive cell and folds its bands.", "With spin–orbit coupling a gap in r²SCAN is usually too narrow, so it needn't be nearer the real one than the gap without.", "r²SCAN can choose the wrong magnetic order, or give one to a crystal that really has none."], "caution": "Some of these results are doubtful; see the notes after them.", "values": {"formation_energy_eV_per_atom": -2.516, "energy_above_hull_meV_per_atom": 0, "band_gap_eV": 2.1, "gap_is_direct": false, "least_direct_gap_eV": 2.15, "density_g_per_cm3": 6.28, "volume_Å3_per_atom": 17.11, "magnetic_order": "antiferromagnetic", "kind_of_order_is_decided_in_this_method": true, "net_moment_μB_per_formula_unit": 0.0, "formation_energy_with_spin_orbit_eV_per_atom": -2.516, "band_gap_with_spin_orbit_eV": 1.66, "dimensions_of_bonding": 3, "is_polar": false, "nearest_neighbours_Å": {"Cu–F": 1.92, "Na–F": 2.48, "Fr–F": 3.13}, "neighbours": {"Fr": "12 F at 3.13 Å [FrF₁₂ cuboctahedron]", "Na": "6 F at 2.48 Å [NaF₆ octahedron]", "Cu": "6 F at 1.92 Å [CuF₆ octahedron]", "F": "1 Cu at 1.92 Å, 1 Na at 2.48 Å and 4 Fr at 3.13 Å"}, "shortest_distances_of_other_pairs_Å": {"Fr–Na": 3.82, "Fr–Cu": 3.82}, "lowest_mixture_of_other_formulas": [{"formula": "Fr3CuF6", "space_group": "P-1", "share_of_atoms": 0.667, "formation_energy_eV_per_atom": -2.495, "structure_is_by_analogy": true}, {"formula": "Na3CuF6", "space_group": "P2_1/c", "share_of_atoms": 0.333, "formation_energy_eV_per_atom": -2.532, "structure_is_from": "the Materials Project"}], "energy_above_that_mixture_meV_per_atom": -8}, "structure": {"cell": {"a": 8.812}, "sites": [["Fr", "8c", 0.25, 0.25, 0.25], ["Na", "4a", 0, 0, 0], ["Cu", "4b", 0.5, 0.5, 0.5], ["F", "24e", 0.282, 0, 0]], "relaxed_in": "r²SCAN", "before_relaxation": {"source": "a guess, made by putting other elements into another crystal's structure, with its cell estimated from like compounds, by learned potentials and a fit to DFT's volumes", "space_group": "Fm-3m", "cell": {"a": 8.773}, "sites": [["Fr", "8c", 0.25, 0.25, 0.25], ["Na", "4a", 0, 0, 0], ["Cu", "4b", 0.5, 0.5, 0.5], ["F", "24e", 0.2762, 0, 0]]}}, "notes_on_the_results": {"notes": ["Through its 6 F, Na shares corners with 6 Cu. Through its 6 F, Cu shares corners with 6 Na. That count leaves out Fr.", "The relaxed crystal is itself among the listed phases, one built by analogy with a form of Cs₂NaCuF₆.", "Without a U, the gap in r²SCAN of a compound with moments on an open d shell can be several times too narrow."]}, "run_times": {"relaxation_and_ground_state": ["The learned potential PET-MAD, first guess at the structure, which DFT may not use (10 atoms): 11 s on 4 vCPUs (AMD EPYC).", "r²SCAN single point, 6 runs: from 3 s (10 atoms, 4×4×4 k-mesh, light settings) to 37 s (10 atoms, 6×6×6 k-mesh, spin-polarised) on 4 vCPUs, summing to 1.8 min.", "r²SCAN single point (20 atoms, 108 k-points, spin-polarised): 10 s on 16 vCPUs (AMD EPYC).", "r²SCAN relaxation (10 atoms, 4×4×4 k-mesh, spin-polarised, 6 steps): 29 s on 4 vCPUs (AMD EPYC).", "r²SCAN single point with band energies, 3 runs (20 atoms, spin-polarised): from 9 s (36 k-points, bands at 12 k-points) to 16 s (108 k-points, bands at 9 k-points) on 16 vCPUs (AMD EPYC), summing to 41 s.", "r²SCAN+SOC single point with band energies, 2 runs (20 atoms, 36 k-points): 2.1 min (bands at 12 k-points) and 6.4 min (with a search for the band edges over many further k-points) on 16 vCPUs.", "Together these used 2.7 vCPU-hours."]}}